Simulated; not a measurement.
{"formula": "Ba2Pt6SnB", "space_group": "R-3m", "property": "relaxed structure and formation energy", "method": {"name": "r²SCAN", "program": "our DFT code", "known_error": "On alloys and other crystals with few anions or none in our tests, it missed measured formation enthalpies by 0.05 eV per atom and volumes by 1.5% on average. Its competing phases and elements may have used any of our builds. Put on one zero, their energies agreed within 0.13 meV per atom in nine of ten, but about one magnetic run in fifty ended in another state."}, "notes": ["A learned potential took the relaxation's first steps, and DFT finished it. No distortion of lower symmetry was looked for, except any that an order of spins or orbitals brings, so the crystal may be unstable against one.", "The values with spin–orbit coupling rest on a further run, with no atom moved. All the others leave it out. In our tests on six compounds, our DFT code and VASP differed by 0.01 eV per atom on average in the coupling's effect on the formation energy.", "The hull is built from a list of measured and predicted phases of these elements, in the same method. Most of those were relaxed by a learned potential and then loosely by DFT, which in a few left the potential's cell as it was.", "In our tests the cohesive energies of 22 transition metals missed by 0.4 eV per atom on average, and a compound carries its elements' errors in proportion.", "The states at the Fermi level are averaged over about 0.1 eV.", "Our list of phases has no other structure of this formula, so none was compared.", "r²SCAN puts grey tin, the reference for Sn, about 0.1 eV per atom too far below white tin, the metal (against the real difference in Mehl et al., arXiv:2010.07168). So a metal's formation energy can be about 0.1 eV too high for each Sn atom, as our fit to measured intermetallics also finds, with a wide scatter. That changes its energy above the hull only where elemental Sn is a competing phase."], "structure": {"cell": {"a": 6.046, "c": 19.283}, "sites": [["Ba", "6c", 0, 0, 0.2825], ["Pt", "18h", 0.1542, 0.8458, 0.112], ["Sn", "3a", 0, 0, 0], ["B", "3b", 0, 0, 0.5]], "relaxed_in": "r²SCAN", "before_relaxation": {"source": "a calculated one from the Alexandria database", "space_group": "R-3m", "cell": {"a": 6.08, "c": 19.565}, "sites": [["Ba", "6c", 0, 0, 0.2832], ["Pt", "18h", 0.1551, 0.8449, 0.1117], ["Sn", "3a", 0, 0, 0], ["B", "3b", 0, 0, 0.5]]}}, "values": {"formation_energy_eV_per_atom": -0.706, "energy_above_hull_meV_per_atom": 34, "cohesive_energy_eV_per_atom": 5.47, "band_gap_eV": 0.0, "states_at_fermi_level_per_eV_per_atom": 0.25, "unenhanced_sommerfeld_coefficient_mJ_per_K2_per_mol_of_atoms": 0.58, "density_g_per_cm3": 12.85, "volume_Å3_per_atom": 20.34, "magnetic_order": "none", "formation_energy_with_spin_orbit_eV_per_atom": -0.663, "band_gap_with_spin_orbit_eV": 0.0, "states_at_fermi_level_with_spin_orbit_per_eV_per_atom": 0.27, "dimensions_of_bonding": 3, "is_polar": false, "nearest_neighbours_Å": {"Pt–B": 2.15, "Pt–Sn": 2.7, "Ba–Pt": 3.25}, "neighbours": {"Ba": "12 Pt (6 at 3.25 and 6 at 3.66 Å), 3 Sn at 3.63 Å and 3 Ba at 4.00 Å", "Pt": "1 B at 2.15 Å, 1 Sn at 2.70 Å, 4 Pt (2 at 2.80 and 2 at 2.82 Å) and 4 Ba (2 at 3.25 and 2 at 3.66 Å) [2 more Pt at 3.25 Å]", "Sn": "6 Pt at 2.70 Å and 6 Ba at 3.63 Å [icosahedron]", "B": "6 Pt at 2.15 Å [BPt₆ octahedron, angles 82 to 98°]"}, "lowest_mixture_of_other_formulas": [{"formula": "BaPt4B", "space_group": "Pnma", "share_of_atoms": 0.6, "formation_energy_eV_per_atom": -0.655, "structure_is_by_analogy": true}, {"formula": "BaPt2Sn2", "space_group": "P2_1/m", "share_of_atoms": 0.25, "formation_energy_eV_per_atom": -0.869, "structure_is_from": "OQMD"}, {"formula": "BaPt2", "space_group": "Fd-3m", "share_of_atoms": 0.15, "formation_energy_eV_per_atom": -0.863, "structure_is_from": "the Materials Project"}], "energy_above_that_mixture_meV_per_atom": 34}, "notes_on_the_results": {"notes": ["The formation energy is relative to bcc Ba, fcc Pt, grey Sn and α-rhombohedral B.", "No lower state came from starting with parallel spins."]}, "run_times": {"relaxation_and_ground_state": ["The learned potential PET-MAD, first guess at the structure, which DFT may not use (10 atoms): 14 s on 4 vCPUs (AMD EPYC).", "Our DFT code, r²SCAN single point, 5 runs (10 atoms): from 12 s (196 k-points, light settings) to 21 s (196 k-points, spin-polarised, light settings) on 4 vCPUs (AMD EPYC), summing to 82 s.", "Our DFT code, r²SCAN relaxation (10 atoms, 200 k-points, 6 steps): 9 s on 16 vCPUs (AMD EPYC).", "Our DFT code, r²SCAN single point with band energies (10 atoms, 245 k-points, bands at 162 k-points): 15 s on 16 vCPUs (AMD EPYC).", "Our DFT code, r²SCAN single point with density of states (10 atoms, 108 k-points, 864-point k-mesh for the density of states): 28 s on 4 vCPUs (AMD EPYC).", "Our DFT code, r²SCAN+SOC single point with density of states (10 atoms, 108 k-points, 864-point k-mesh for the density of states): 27 s on 16 vCPUs (AMD EPYC).", "Together these used 22 vCPU-minutes."]}}